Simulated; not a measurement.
{"formula": "C10H20Cl2CuN4O10", "space_group": "P-1", "property": "band gap", "method": {"name": "HSE06, without phonons or spin–orbit coupling", "program": "dft", "known_error": "In our tests on nine magnetic oxides of copper, HSE06's gap was always wider than the measured one, by 1.4 eV on average."}, "notes": ["Excitations within a partly filled d shell can absorb light far below this gap.", "Coordinates of k are in the reciprocal axes of the conventional cell.", "The remaining notes are on the crystal's structure and ground state.", "r²SCAN binds monovalent Cu in oxides too weakly against divalent Cu and the metal, by about 0.1 eV for each Cu atom in our test against measurement. So it makes Cu₂O unstable against CuO and Cu, though the real one is stable.", "r²SCAN+rVV10 can choose the wrong magnetic order, or give one to a crystal that really has none."], "caution": "The crystal's structure or ground state is in some doubt; see the notes after the results.", "values": {"band_gap_eV": 3.68, "gap_type": "direct", "valence_top_at": "zone-boundary point k = (0, 0.5, 0)", "conduction_bottom_at": "zone-boundary point k = (0, 0.5, 0)", "least_direct_gap_eV": 3.68, "sizes_of_the_largest_moments_within_atomic_spheres_μB": {"Cu": 0.75}}, "structure": {"cell": {"a": 6.734, "b": 8.092, "c": 8.85, "alpha": 102.72, "beta": 110.32, "gamma": 97.95}, "sites": [["N", "2i", 0.0452, 0.2134, 0.934], ["N", "2i", 0.0984, 0.6702, 0.2915], ["H", "2i", 0.1125, 0.294, 0.4356], ["H", "2i", 0.1721, 0.8027, 0.8453], ["H", "2i", 0.1966, 0.1244, 0.4126], ["H", "2i", 0.228, 0.5878, 0.5026], ["H", "2i", 0.2776, 1.0011, 0.8632], ["H", "2i", 0.2653, 0.8175, 0.5426], ["H", "2i", 0.3053, 0.1678, 0.686], ["H", "2i", 0.3546, 0.6115, 1.0135], ["H", "2i", 0.4258, 0.7086, 0.4508], ["H", "2i", 0.5074, 0.0932, 0.7585], ["Cu", "1a", 0, 0, 0], ["C", "2i", 0.0633, 0.4837, 0.7875], ["C", "2i", 0.108, 0.804, 0.2198], ["C", "2i", 0.206, 0.3578, 0.0101], ["C", "2i", 0.2239, 0.4955, 0.9468], ["C", "2i", 0.2664, 0.6977, 0.4581], ["O", "2i", 0.0604, 0.6023, 0.7176], ["O", "2i", 0.1748, 0.214, 0.4949], ["O", "2i", 0.218, 0.9244, 0.9194], ["O", "2i", 0.2561, 0.9397, 0.2945], ["O", "2i", 0.3887, 0.1323, 0.7836], ["Cl", "2i", 0.3956, 0.3607, 0.2013]], "relaxed_in": "r²SCAN+rVV10", "starting_structure": "a measured one from the Crystallography Open Database"}, "ground_state": {"method": "r²SCAN+rVV10", "program": "dft", "energy_above_hull_meV_per_atom": 168, "band_gap_eV": 1.97, "magnetic_order": "ferromagnetic", "kind_of_order_is_decided_in_this_method": false}, "notes_on_the_results": {"notes": ["Both edges belong to the minority spin.", "The remaining notes are on the crystal's structure and ground state.", "Its volume ends 8% smaller than in the measured structure from which it began. The calculation leaves out thermal and zero-point expansion.", "The magnetic order is undecided, since the lowest states are too close to rank with confidence.", "The gap depends on the order: in r²SCAN+rVV10 and on the same k-points, another state, with opposed spins and no net moment, has a gap that is 0.08 eV wider."]}, "run_times": {"this_property": ["HSE06 single point with band energies (47 atoms, 18 k-points, bands at 6 k-points, spin-polarised): 45 s on 16 vCPUs (AMD EPYC)."]}}